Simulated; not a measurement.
{"formula": "Mg3Au5", "space_group": "P4/mmm", "property": "optical response and colour of a metal", "method": {"name": "r²SCAN", "program": "dft", "known_error": "In our tests on 21 metals, its reflectance near 633 nm missed the measured one by 4 percentage points in the median, but by 19 to 28 in copper, TiN and AuAl₂, and in an earlier test by 38 in VN."}, "notes": ["The spectrum is that of independent particles, without local fields or spin–orbit coupling. The free electrons' damping isn't calculated, but taken as 0.1 eV. The transitions between bands are smeared by 0.1 eV, and their lifetimes, which would smooth peaks and dips, are left out.", "A reflectance is a flat surface's at normal incidence, and the colour is that of its mirror reflection in daylight. They and ε are means over polarisations. The film is free-standing and has that mean ε, and the sunlight is AM1.5G. The sphere is far smaller than the wavelength, and a value for a range is a mean over photon energy.", "r²SCAN puts the filled d bands of Au too high, so any transitions from them begin too low, in a true metal by some tenths of an eV.", "The lowest plasmon is taken as the first energy at which ε₁ rises through zero with an ε₂ under 2, or under 5 if that zero is sharp."], "caution": "The crystal's structure or ground state is in some doubt; see the notes after the results.", "values": {"unscreened_plasma_energy_of_free_electrons_eV": 7.32, "polarisation_of_plasmon_and_onset": "none, as they are those of the mean ε", "lowest_plasmon_eV": null, "interband_onset_eV": null, "reflectance_percent": {"450 nm": 65, "550 nm": 80, "633 nm": 84, "650 nm": 84}, "permittivity_at_633_nm": {"ε1": -20, "ε2": 10}, "interband_ε2": {"0.5 eV": 68, "0.75 eV": 43, "1 eV": 37, "1.25 eV": 27, "1.5 eV": 20, "2 eV": 8.9, "3 eV": 5.4, "5 eV": 4.2}, "plasmonic_quality_−ε1/ε2_at_633_nm": 2.0, "colour_CIELAB": {"L*": 91, "a*": 1, "b*": 10, "C*": 10}, "sunlight_absorbed_by_an_opaque_piece_percent": 20, "daylight_through_a_10_nm_film_percent": 37, "width_of_hyperbolic_range_eV": 0.0, "absorption_of_a_small_sphere_in_water_um2_per_um3": {"400 to 700 nm": 22, "700 to 1350 nm": 2.2}, "mean_interband_ε2_from_800_to_2500_nm": 38}, "structure": {"cell": {"a": 3.413, "c": 12.023}, "sites": [["Mg", "1a", 0, 0, 0], ["Mg", "2h", 0.5, 0.5, 0.3692], ["Au", "1b", 0, 0, 0.5], ["Au", "2g", 0, 0, 0.2557], ["Au", "2h", 0.5, 0.5, 0.1195]], "relaxed_in": "r²SCAN", "starting_structure": "a guess, made by putting other elements into another crystal's structure, and relaxing or resizing it with learned potentials"}, "ground_state": {"method": "r²SCAN", "program": "dft", "energy_above_hull_meV_per_atom": 3, "magnetic_order": "none"}, "notes_on_the_results": {"notes": ["The free electrons' plasma energy is 7.32 eV (7.3 across c and 7.4 along c). The mean ε₁ first rises through zero at 7.58 eV, but with an ε₂ of 2.7 that is too damped to count as a plasmon. With such a loss a zero counts only if its width is under a fifth of its energy, and this one's width is more than that energy. The mean ε has no plasmon up to 21 eV.", "Up to 8 eV, the mean ε₂ of the transitions between bands has local peaks of 7.6 at 2.8 eV and 5.8 at 4.0 eV. It is already over 1 at 0.3 eV, the lowest energy that is looked at, so no onset is given.", "At 633 nm, depending on the polarisation, it reflects 83% across c and 86% along c, a contrast of 3 points.", "The absorption of a small sphere of it in water has no strong, clear peak between 0.5 and 5 eV, but rises to 101 μm² per μm³ by 5 eV. The sphere's plasmon needs ε₁ near −3.5 and a small ε₂.", "From 7.38 eV to 7.73 eV, ε₁ is negative for one polarisation and positive for another. But to count as hyperbolic it has to be larger in size than ε₂ in both, and no such range is 0.05 eV wide. Within that stretch it comes nearest at 7.51 eV, where ε is −0.15 + 2.7i across c and 0.15 + 2.7i along c.", "The remaining notes are on the crystal's structure and ground state.", "Learned potentials relaxed some other structures of this formula and put them higher, and DFT didn't calculate them, so one may still be lower."]}, "run_times": {"this_property": ["r²SCAN single point with independent-particle optics (8 atoms, 486 k-points, 107 bands, k·p interpolation between the k-points): 61 s on 4 vCPUs (AMD EPYC)."]}}